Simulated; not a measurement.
{"formula": "Sc8AsSe3S4", "space_group": "R-3m", "property": "relaxed structure and formation energy", "method": {"name": "r²SCAN", "program": "dft", "known_error": "On compounds other than oxides and halides in our tests, it missed measured formation enthalpies by 0.06 eV per atom and volumes by 1.6% on average. Its competing phases and elements may have used any of our builds. Put on one zero, their energies agreed within 0.13 meV per atom in nine of ten, but about one magnetic run in fifty ended in another state."}, "notes": ["A learned potential took the relaxation's first steps, and DFT finished it. No distortion of lower symmetry was looked for, except any that an order of spins or orbitals brings, so the crystal may be unstable against one.", "The hull is built from a list of measured and predicted phases of these elements, in the same method. Most of those were relaxed by a learned potential and then loosely by DFT, which in a few left the potential's cell as it was.", "In our tests the cohesive energies of 22 transition metals missed by 0.4 eV per atom on average, and a compound carries its elements' errors in proportion.", "The states at the Fermi level are averaged over about 0.1 eV.", "A label such as Sc1 counts that element's sites, in the structure's order.", "The formation energy is relative to hcp Sc (ferromagnetic in r²SCAN, unlike the real metal; the moments lower that metal by about 40 meV per Sc atom), black As (not its usual form), trigonal Se and orthorhombic S₈.", "Our list of phases has no other structure of this formula, so none was compared."], "structure": {"cell": {"a": 7.538, "c": 18.553}, "sites": [["Sc", "6c", 0, 0, 0.2403], ["Sc", "18h", 0.1614, 0.8386, 0.0898], ["As", "3a", 0, 0, 0], ["Se", "9e", 0.5, 0, 0], ["S", "3b", 0, 0, 0.5], ["S", "9d", 0.5, 0, 0.5]], "relaxed_in": "r²SCAN", "before_relaxation": {"source": "a calculated one from the Alexandria database", "space_group": "R-3m", "cell": {"a": 7.551, "c": 18.634}, "sites": [["Sc", "6c", 0, 0, 0.2397], ["Sc", "18h", 0.1614, 0.8386, 0.0904], ["As", "3a", 0, 0, 0], ["Se", "9e", 0.5, 0, 0], ["S", "3b", 0, 0, 0.5], ["S", "9d", 0.5, 0, 0.5]]}}, "values": {"formation_energy_eV_per_atom": -1.95, "energy_above_hull_meV_per_atom": 32, "cohesive_energy_eV_per_atom": 5.36, "band_gap_eV": 0.0, "states_at_fermi_level_per_eV_per_atom": 0.5, "unenhanced_sommerfeld_coefficient_mJ_per_K2_per_mol_of_atoms": 1.18, "density_g_per_cm3": 4.36, "volume_Å3_per_atom": 19.02, "magnetic_order": "none", "dimensions_of_bonding": 3, "is_polar": false, "nearest_neighbours_Å": {"Sc–S": 2.57, "Sc–As": 2.69, "Sc–Se": 2.77}, "neighbours": {"Sc1": "3 S at 2.57 Å, 3 Se at 2.78 Å and 3 Sc at 3.50 Å [ScS₃Se₃ octahedron, angles 85 to 94°]", "Sc2": "3 S (2 at 2.57 and 1 at 2.66 Å), 1 As at 2.69 Å, 2 Se at 2.77 Å and 5 Sc (1 at 3.50, 2 at 3.63 and 2 at 3.65 Å) [ScS₃AsSe₂ octahedron, angles 86 to 94°]", "As": "6 Sc at 2.69 Å", "Se": "6 Sc (4 at 2.77 and 2 at 2.78 Å)", "S1": "6 Sc at 2.66 Å", "S2": "6 Sc at 2.57 Å"}, "lowest_mixture_of_other_formulas": [{"formula": "Sc2SeS", "space_group": "P6_3/mmc", "share_of_atoms": 0.75, "formation_energy_eV_per_atom": -2.017, "structure_is_by_analogy": true}, {"formula": "Sc3As2S", "space_group": "Immm", "share_of_atoms": 0.188, "formation_energy_eV_per_atom": -1.797, "structure_is_from": "OQMD"}, {"formula": "ScS", "space_group": "P6_3/mmc", "share_of_atoms": 0.062, "formation_energy_eV_per_atom": -2.123, "structure_is_by_analogy": true}], "energy_above_that_mixture_meV_per_atom": 32}, "notes_on_the_results": {"notes": ["Through its 3 Se and 3 S, Sc1 shares edges with 12 Sc, and corners with 6 Sc (Sc–S/Se–Sc 180°). Through its 1 As, 2 Se and 3 S, Sc2 shares edges with 12 Sc, and corners with 6 Sc (Sc–S/As/Se–Sc 180°).", "No lower state came from starting with parallel spins."]}, "run_times": {"relaxation_and_ground_state": ["The learned potential PET-MAD, first guess at the structure, which DFT may not use (16 atoms): 16 s on 4 vCPUs (AMD EPYC).", "r²SCAN single point, 4 runs (16 atoms): from 11 s (5×5×5 k-mesh, light settings) to 22 s (5×5×5 k-mesh, spin-polarised, light settings) on 4 vCPUs (AMD EPYC), summing to 68 s.", "r²SCAN single point (16 atoms, 9×9×9 k-mesh): 17 s on 16 vCPUs (AMD EPYC).", "r²SCAN relaxation, 2 runs (16 atoms): 13 s (5×5×5 k-mesh, 5 steps) and 28 s (9×9×9 k-mesh, 4 steps) on 16 vCPUs (AMD EPYC).", "r²SCAN single point with band energies (16 atoms, 196 k-points, bands at 101 k-points): 17 s on 16 vCPUs (AMD EPYC).", "Together these used 26 vCPU-minutes."]}}